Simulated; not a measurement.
{"formula": "Rb2Ce2S5", "space_group": "Cmce", "property": "refractive index and optical absorption", "method": {"name": "r²SCAN+rVV10 by independent particles, moved to HSE06's gap, without excitons, local fields, phonons or spin–orbit coupling", "program": "dft", "known_error": "In our tests on 54 crystals with direct gaps over 1.2 eV, it missed the refractive index measured below the gap by 3% on average, while Abbe numbers were about a quarter too high, and absorption near the edge was often only half the measured."}, "notes": ["The onsets share the error of HSE06's gap. In our three tests on gaps that end in an empty f level, HSE06 without spin–orbit coupling lay 0 to 1.1 eV above the measured optical gap.", "The remaining notes are on the crystal's structure and ground state.", "r²SCAN leaves the 4f electron of trivalent Ce at the Fermi level, which can make an insulator a metal. A partly filled 4f shell has several states in r²SCAN, and a calculation can end in one that is up to 0.1 eV per atom above the lowest."], "caution": "Some of these results are doubtful; see the notes after them.", "structure": {"cell": {"a": 15.874, "b": 7.718, "c": 7.724}, "sites": [["Rb", "8d", 0.2073, 0, 0], ["Ce", "8f", 0, 0.1657, 0.3347], ["S", "4a", 0, 0, 0], ["S", "16g", 0.1086, 0.1444, 0.6442]], "relaxed_in": "r²SCAN+rVV10", "starting_structure": "a calculated one from the Alexandria database"}, "values": {"refractive_index_at_long_wavelengths": 2.81, "electronic_permittivity": 7.9, "refractive_index_at_589_nm": 2.89, "refractive_index_at_589_nm_by_polarisation": {"along a": 2.64, "along b": 3.09, "along c": 3.13}, "birefringence_at_long_wavelengths": 0.637, "birefringence_at_589_nm": 0.49, "abbe_number": null, "onset_of_direct_absorption_at_1_per_μm_eV": 1.46, "onset_above_band_gap_eV": 0.0, "onset_of_direct_absorption_at_10_per_μm_eV": 1.63, "direct_absorption_at_589_nm_per_μm": 33, "efficiency_of_an_ideal_solar_cell_0.5_μm_thick_by_direct_absorption_percent": 32.4}, "ground_state": {"method": "r²SCAN+rVV10", "program": "dft", "energy_above_hull_meV_per_atom": 34, "magnetic_order": "none"}, "notes_on_the_results": {"notes": ["Every transition is moved up by 0.75 eV, which makes the least direct gap 1.46 eV, as in HSE06. That is also its band gap.", "The transition across r²SCAN+rVV10's least direct gap, at Γ, is weak: its Kane energy 2|p|²/m is 0.15 eV, as a mean over polarisations (0.00 along a, 0.22 along b and 0.23 along c). That is summed over the 3 transitions within about 0.03 eV of the lowest. No transition at that point up to 3.0 eV higher has a mean Kane energy of 1 eV.", "Some polarisation reaches 1 per μm at 1.46 eV, and at 1.74 eV all of them do, a spread of 0.28 eV. By axis, it is first reached at 1.74 eV along a, 1.46 eV along b and 1.46 eV along c.", "Up to 8 eV, the mean ε₂, smoothed by 0.1 eV, has peaks of 9.0 at 2.0 eV, 6.7 at 2.6 eV, 6.6 at 6.1 eV and 7.3 at 7.5 eV.", "Light of 589 nm lies above the direct gap, so the index there is the real part of a complex one, which we haven't tested and which can change fast with the wavelength. The mean index doesn't rise from 656 nm to 486, where it is 3.64 and 2.61, so it has no Abbe number.", "Sunlight (AM1.5G) offers 30.3 mA/cm² above the band gap of 1.46 eV, of which a film 500 nm thick on a mirror, with no reflection at its front, absorbs 30.2. With only the radiative loss of a perfect absorber with that gap, a film's efficiency would be 32.4%. That is as uncertain as the absorption near the edge.", "The shift exceeds the gap that it corrects, so the strength of the absorption near the edge is uncertain. r²SCAN+rVV10 misplaces the f levels of Ce, so the transitions from or to them are unreliable.", "Spin–orbit coupling, which is left out, narrows the least direct gap by 0.16 eV, and may move the onsets by as much.", "The remaining notes are on the crystal's structure and ground state.", "At its size, the gap in r²SCAN+rVV10 is typically 20 to 40% too narrow, by our tests, and can be under half the real one.", "Its Ce comes out tetravalent, with no moment, which is doubtful in a compound without N, O, F or Cl: in our tests Ce was trivalent in all 30 such compounds that had a gap and a measured structure, though most of their formulas ask for that. So the real crystal, if it exists, may have moments on Ce, and then a narrower gap or none, whatever the method's usual error."]}, "run_times": {"this_property": ["HSE06 single point with band energies (18 atoms, 36 k-points, bands at 3 k-points): 79 s on 32 vCPUs (AMD EPYC).", "r²SCAN+rVV10 single point with independent-particle optics (18 atoms, 90 k-points, 206 bands, k·p interpolation between the k-points): 83 s on 16 vCPUs (Intel Xeon).", "r²SCAN+rVV10 single point with independent-particle optics (18 atoms, 90 k-points, 1 k-point for the optics, 76 empty bands): 44 s on 16 vCPUs (Intel Xeon).", "Together these used 76 vCPU-minutes."]}}